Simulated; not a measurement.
{"formula": "CdSbP", "space_group": "C2", "property": "point defect", "of": {"defect": "Ge on P's site"}, "method": {"name": "r²SCAN+rVV10 supercell at one k-point, searched from several starting structures in PBEsol, corrected for its size, and set against HSE06's band edges", "program": "VASP 6.6.1, with our DFT code for the band edges and the permittivity, and pydefect 0.10.1 for the correction", "known_error": "Twenty-four acceptors' levels were 0.26 eV from measured ones on average, and mostly too deep; formation energies were 0.5 eV off for Schottky and Frenkel pairs, nearly all in halides, and a like calculation of neutral oxygen vacancies was 0.8 eV off."}, "notes": ["Charges from +1 to −1 were calculated, in a supercell of 48 atoms whose images lie 11.5 Å apart. There, at one mean-value k-point, away from Γ, VASP relaxed nine defect structures with PBEsol, and then, with r²SCAN+rVV10, the best at each charge that the defect held. A relaxation stops, often at its first step in the second functional, once it is predicted to gain under 4 meV more in the first or 8 meV in the second, and that gain is counted. One that runs out of steps may have up to 50 meV left. The size correction (after Kumagai and Oba) uses a static permittivity of 19 to 24 by axis.", "Only the nearest neighbours are listed, so longer bonds may be left out."], "caution": "Some of these results are doubtful; see the notes after them.", "values": {"host_band_gap_eV": 0.71, "stable_charges": [0, -1], "transition_levels": [{"charges": "0/-1", "above_valence_band_eV": 0.01, "below_conduction_band_eV": 0.71, "kind": "shallow acceptor"}], "formation_energy_with_fermi_level_at_valence_band_top_eV": {"0": 1.08, "-1": 1.08}, "formation_energy_with_fermi_level_in_mid_gap_eV": 0.73, "growth_for_these_energies": {"favours_the_defect": "most", "chemical_potentials_from_elements_at_0_K_eV": {"Ge": -0.1, "P": -0.18}, "in_equilibrium_with": ["the phases into which the crystal would decompose, in its place", "elemental Sb", "solid CdP₂ from the Materials Project", "solid CdSb from the Materials Project", "solid CdGeP₂ from the Materials Project"]}}, "structure": {"cell": {"a": 4.75, "b": 11.494, "c": 6.212, "beta": 111.72}, "sites": [["Cd", "2a", 0, 0, 0], ["Cd", "2b", 0, 0.3053, 0.5], ["Sb", "4c", 0.0273, 0.6653, 0.7815], ["P", "4c", 0.1934, 0.358, 0.1681]], "relaxed_in": "r²SCAN+rVV10", "starting_structure": "a calculated one from the Alexandria database"}, "ground_state": {"method": "r²SCAN+rVV10", "program": "our DFT code", "energy_above_hull_meV_per_atom": 64, "magnetic_order": "none"}, "repeats": [{"of": "the study of a defect", "report": ["With r²SCAN+rVV10, our DFT code recomputed the charge states that are stable or nearly so, on VASP's structures, with its own PAW files and elemental energies. The conditions of growth, the permittivity and HSE06's shift of the band edges weren't recomputed. Our DFT code's orbitals weren't examined, so VASP's runs decide which states count, and which of them move with a band edge. VASP's values are in brackets. Counting from the valence-band top, it has (0/−1) shallow, under 0.01 eV from the valence-band top by a hydrogen-like model (shallow, under 0.01 eV from the valence-band top by a hydrogen-like model). The defect's formation energy in mid-gap is 0.73 eV (0.73 eV). A shallow level comes from our DFT code's own mass, but the search for a deeper state wasn't repeated.", "VASP finds no donor level, and the states that our DFT code repeated give none. A shallow level is a hydrogen-like estimate from our DFT code's own mass, and the search for a deeper state wasn't repeated."], "run_times": {"this_calculation": ["Our DFT code, r²SCAN+rVV10 single point, 3 runs (48 atoms, 1 k-point): from 34 s (charged cell) to 41 s on 4 vCPUs (Intel Xeon), summing to 1.9 min.", "pydefect, finite-size charge corrections, 2 runs: 2 to 3 s each on 4 vCPUs (AMD EPYC).", "Our DFT code, r²SCAN+rVV10 single point with band energies, 2 runs (6 atoms, 180 k-points): 20 s (bands at 4 k-points) and 20 s (bands at 26 k-points) on 4 vCPUs (Intel Xeon).", "Together these used 11 vCPU-minutes."]}}], "notes_on_the_results": {"notes": ["Aligned by the mean electrostatic potential, HSE06's valence-band top lies 0.14 eV below r²SCAN+rVV10's, and its conduction-band bottom 0.13 eV above r²SCAN+rVV10's, whose gap is 0.45 eV with the supercell's settings. These values leave out spin–orbit coupling, which hardly changes the ground state's gap. Unless it is said below, a deep level stays put while those edges move, so its depth changes by that edge's shift.", "The level (0/−1) is shallow: no deeper state of its hole was found by a search that began in PBEsol, and a hydrogen-like model with a calculated band mass of 0.18 free-electron masses binds it by under 0.01 eV.", "At a charge of −1, it has 1 P at 2.38 Å, 2 Cd at 2.60 to 2.63 Å and 1 Sb at 2.67 Å, where P had 1 P at 2.21 Å, 1 Sb at 2.54 Å and 2 Cd at 2.62 to 2.65 Å.", "These energies put the crystal 64 meV per atom above its competing phases of other formulas, so it is taken as level with them, which narrows the chemical potentials' range or fixes them.", "With the Fermi level at the valence-band top, the formation energy is 1.11 eV at a charge of +1. By these runs that charge is never stable, and in a larger cell the defect may not keep it.", "No growth is in equilibrium with so unstable a crystal. Its own atoms' chemical potentials are on average 0.06 eV higher than those that are used, and one element's may be many times that, which would shift the formation energies, but not the levels.", "The remaining notes are on the crystal's structure and ground state.", "In r²SCAN+rVV10, a gap as narrow as this crystal's is often half the real one, or less."]}, "run_times": {"this_property": ["Our DFT code, r²SCAN single point, 2 runs (6 atoms): 9 s (60 k-points) and 45 s (240 k-points) on 4 vCPUs.", "Our DFT code, r²SCAN single point with band energies, 4 runs (6 atoms, 160 k-points): from 8 s (bands at 20 k-points) to 34 s (bands at 244 k-points) on 4 vCPUs (Intel Xeon), summing to 75 s.", "Our DFT code, HSE06 single point with band energies (6 atoms, 108 k-points, bands at 7 k-points): 2.8 min on 16 vCPUs (Intel Xeon).", "Our DFT code, r²SCAN single point with band energies (6 atoms, 180 k-points, bands at 4 k-points): 12 s on 4 vCPUs (Intel Xeon).", "Our DFT code, r²SCAN DFPT Γ-point phonons, permittivity and Born charges with their ground state (6 atoms, 160 k-points, 1,089-point k-mesh for the density and further k-points of its own for the field's response): 6.4 min on 16 vCPUs (Intel Xeon).", "pydefect, finite-size charge corrections, 8 runs: 2 s each on 4 vCPUs (Intel Xeon), summing to 16 s.", "Its runs, timed or not, include those on the perfect crystal, and any on an element, but not those behind its hull of competing phases."]}}